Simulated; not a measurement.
{"material": "amorphous Al₈₈La₁₂ oxide", "family": "amorphous high-κ oxides", "design": {"base": "Al", "second": "La", "second_percent": 12, "third": null, "third_percent": 0, "fourth": null, "fourth_percent": 0, "nitrogen": 0}, "nominal_atomic_percent": {"Al": 35.2, "La": 4.8, "O": 60.0}, "method": "One cell of this glass, which learned potentials quenched from the melt and DFT then relaxed. One cell's values scatter about the glass's. Springs kept the hot anions from pairing. So fast a quench leaves more disorder than a real glass has, and the composition may really crystallise or unmix. VASP then calculated the cells in r²SCAN+rVV10 at one k-point, without spin. A cell counts as relaxed if no force is over 0.15 eV/Å. A learned potential proposes how the ions follow a strain or a field, and directions in which it slides are pinned. That can leave one cell's modulus a fifth too high. The moduli are Voigt's averages, an upper bound. Neighbours are counted within 1.32 times the cation's usual distance to its three nearest anions, and their means are over the cations. The mean bond length averages each kind of bond's median. The formation energy is from the elements' crystals and molecules, whose runs had their own cutoff and k-meshes, with no correction. The electrons' responses are plain r²SCAN's. The spectrum is of independent electrons on a finer mesh, with the empty bands raised by HSE06's shift. Tauc's line is fitted where α is 30,000 to 200,000 per cm, and no gap is given where it ends well below the cells' lowest transitions. The index is at 633 nm, from ε∞ in a finite field, with that spectrum's dispersion.", "check_against_measurements": {"summary": "Against measurements on dense films and bulk glasses of oxides and oxynitrides, this method's mean error, and its root-mean-square error in a change, were: density 1% low and 5% (45 cases); Young's modulus 18% low and 21% (29 cases); index 1% high and 3% (34 cases); dielectric constant κ 3% low and 37% (76 cases); Tauc gap 13% low and 23% (31 cases, and 1 with no value). Over amorphous materials of all sorts, they were 1% high and 2% for 50 bond lengths, and 1% high and 13% for 53 coordination numbers. No formation energy or thermal conductivity was compared.", "properties": {"density": {"bar": "met", "least_change_taken_as_resolved": "12%"}, "Young's modulus": {"bar": "missed, with an error in a change of 21% (23% among films), against a bar of 11% and 64% for predicting no change", "least_change_taken_as_resolved": "26%"}, "refractive index": {"bar": "missed, with an error in a change of 4.1% among films, against a bar of 3.5% and 19% for predicting no change", "least_change_taken_as_resolved": "7%"}, "dielectric constant κ": {"bar": "missed, with an error in a change of 37% (45% among films), against a bar of 15% and 90% for predicting no change", "least_change_taken_as_resolved": "57%"}, "Tauc gap": {"bar": "missed, with an error in a change of 23%, against a bar of 9% and 39% for predicting no change", "least_change_taken_as_resolved": "26%"}, "mean bond length": {"bar": "missed, with an error in a change of 2.7% among films, against a bar of 2% and 22% for predicting no change", "least_change_taken_as_resolved": "4%"}, "mean coordination number": {"bar": "missed, with an error in a change of 13% (15% among films), against a bar of 10% and 69% for predicting no change", "least_change_taken_as_resolved": "17%"}}}, "atoms_in_the_cell": {"Al": 35, "La": 5, "O": 60}, "density_g_per_cm3": 3.686, "youngs_modulus_gpa": 146.622, "mean_coordination": 4.8, "mean_bond_length_angstrom": 1.921, "formation_energy_ev_per_atom": -3.314, "bulk_modulus_gpa": 103.922, "shear_modulus_gpa": 57.96, "failures": [], "structure_from_the_learned_potential": {"cubic_cell_side_angstrom": 10.548, "positions_angstrom": {"Al": [[3.279, 7.406, 2.723], [7.697, 8.797, 0.527], [7.174, 0.012, 5.665], [7.716, 1.907, 7.682], [1.936, 10.042, 4.406], [4.132, 4.101, 6.656], [2.257, 1.82, 8.126], [3.197, 5.115, 9.357], [2.9, 1.386, 0.86], [7.248, 7.759, 6.429], [3.059, 2.419, 3.841], [9.491, 6.045, 4.865], [8.128, 4.97, 7.066], [0.996, 4.68, 7.209], [3.116, 8.297, 9.552], [4.136, 0.878, 5.774], [6.602, 8.654, 3.389], [6.782, 3.193, 1.452], [9.528, 8.808, 3.068], [8.678, 1.28, 2.611], [1.751, 9.06, 1.382], [9.743, 8.478, 6.196], [5.063, 9.471, 0.6], [6.171, 4.103, 9.046], [10.387, 7.894, 9.512], [5.104, 0.138, 8.195], [2.118, 5.506, 4.847], [5.988, 6.79, 9.266], [7.537, 1.204, 10.188], [1.524, 9.522, 7.095], [2.158, 4.335, 1.939], [4.798, 5.283, 1.219], [9.613, 4.062, 2.539], [5.515, 0.526, 2.732], [0.232, 6.445, 1.701]], "La": [[10.439, 1.792, 5.535], [6.163, 5.195, 4.096], [4.108, 7.48, 6.451], [0.076, 0.428, 10.009], [9.698, 4.229, 9.897]], "O": [[2.626, 8.442, 7.852], [5.568, 10.477, 6.419], [5.32, 9.242, 2.401], [3.097, 6.887, 4.456], [1.349, 8.648, 10.12], [10.15, 6.45, 10.534], [4.802, 6.51, 2.455], [2.193, 1.957, 9.862], [4.479, 0.649, 1.14], [6.099, 7.738, 7.704], [6.818, 10.294, 4.009], [6.905, 1.747, 2.479], [6.254, 7.954, 0.013], [6.643, 0.832, 8.602], [0.031, 8.403, 7.768], [3.967, 2.758, 5.515], [0.498, 5.523, 5.568], [2.379, 8.982, 3.096], [4.412, 9.623, 9.417], [4.319, 1.027, 3.933], [0.533, 9.626, 5.57], [2.348, 4.145, 3.793], [9.745, 4.404, 7.587], [7.313, 5.578, 8.608], [3.014, 9.948, 5.8], [3.41, 8.357, 0.867], [7.976, 8.35, 2.274], [4.003, 6.734, 9.116], [2.811, 2.637, 2.057], [0.18, 8.245, 1.926], [3.247, 4.78, 0.551], [5.288, 5.291, 6.091], [8.147, 9.275, 6.349], [8.705, 6.78, 6.57], [8.201, 4.826, 5.209], [1.099, 0.502, 7.817], [8.224, 4.168, 1.508], [1.932, 6.245, 2.179], [9.111, 8.98, 10.074], [9.514, 10.504, 3.38], [0.444, 4.232, 1.414], [9.517, 2.62, 3.473], [1.598, 0.233, 1.202], [9.593, 7.818, 4.528], [2.725, 5.206, 6.518], [8.92, 1.81, 8.948], [1.746, 1.258, 4.31], [3.828, 1.223, 7.609], [7.016, 3.475, 7.531], [6.437, 7.596, 4.816], [6.836, 10.337, 0.485], [4.387, 4.044, 8.435], [6.687, 2.822, 10.274], [5.748, 5.306, 10.34], [1.501, 5.034, 8.885], [1.446, 2.95, 7.031], [9.802, 5.723, 3.096], [8.941, 1.374, 0.861], [5.444, 3.983, 2.202], [8.139, 1.391, 6.087]]}}, "structure_relaxed_by_dft": {"cubic_cell_side_angstrom": 10.539, "positions_angstrom": {"Al": [[3.292, 7.417, 2.715], [7.688, 8.785, 0.529], [7.169, 0.008, 5.649], [7.71, 1.903, 7.674], [1.931, 10.043, 4.396], [4.136, 4.103, 6.653], [2.261, 1.823, 8.118], [3.185, 5.111, 9.35], [2.894, 1.391, 0.852], [7.243, 7.748, 6.43], [3.07, 2.426, 3.834], [9.486, 6.045, 4.863], [8.113, 4.962, 7.055], [0.997, 4.681, 7.196], [3.111, 8.284, 9.545], [4.135, 0.88, 5.766], [6.578, 8.634, 3.384], [6.764, 3.183, 1.45], [9.518, 8.796, 3.069], [8.674, 1.277, 2.61], [1.742, 9.047, 1.38], [9.736, 8.48, 6.192], [5.053, 9.46, 0.598], [6.163, 4.089, 9.042], [10.376, 7.89, 9.497], [5.105, 0.13, 8.186], [2.129, 5.523, 4.837], [5.988, 6.778, 9.265], [7.535, 1.191, 10.181], [1.528, 9.517, 7.082], [2.16, 4.339, 1.939], [4.798, 5.286, 1.219], [9.597, 4.065, 2.537], [5.509, 0.519, 2.725], [0.234, 6.436, 1.702]], "La": [[10.434, 1.792, 5.537], [6.157, 5.175, 4.096], [4.114, 7.492, 6.456], [0.081, 0.418, 9.993], [9.682, 4.242, 9.876]], "O": [[2.615, 8.428, 7.847], [5.566, 10.466, 6.41], [5.294, 9.227, 2.4], [3.115, 6.9, 4.456], [1.348, 8.631, 10.11], [10.139, 6.453, 10.53], [4.813, 6.511, 2.451], [2.186, 1.97, 9.852], [4.471, 0.649, 1.137], [6.103, 7.734, 7.713], [6.803, 10.276, 3.997], [6.9, 1.739, 2.476], [6.243, 7.943, 0.022], [6.648, 0.819, 8.596], [0.027, 8.4, 7.76], [3.973, 2.756, 5.519], [0.505, 5.518, 5.559], [2.373, 8.982, 3.091], [4.406, 9.609, 9.408], [4.321, 1.03, 3.928], [0.533, 9.623, 5.562], [2.378, 4.158, 3.79], [9.736, 4.384, 7.565], [7.315, 5.566, 8.606], [3.007, 9.945, 5.796], [3.402, 8.347, 0.867], [7.962, 8.337, 2.277], [4.002, 6.722, 9.116], [2.798, 2.637, 2.054], [0.176, 8.238, 1.925], [3.245, 4.785, 0.551], [5.308, 5.287, 6.107], [8.139, 9.265, 6.341], [8.697, 6.765, 6.567], [8.199, 4.819, 5.198], [1.106, 0.505, 7.807], [8.203, 4.163, 1.513], [1.936, 6.246, 2.189], [9.102, 8.978, 10.069], [9.505, 10.492, 3.382], [0.441, 4.243, 1.417], [9.507, 2.621, 3.474], [1.599, 0.229, 1.187], [9.587, 7.813, 4.53], [2.731, 5.206, 6.508], [8.921, 1.817, 8.936], [1.751, 1.268, 4.312], [3.828, 1.216, 7.604], [7.002, 3.467, 7.524], [6.427, 7.593, 4.822], [6.824, 10.324, 0.491], [4.373, 4.036, 8.434], [6.672, 2.806, 10.268], [5.75, 5.291, 10.336], [1.49, 5.043, 8.872], [1.451, 2.952, 7.024], [9.788, 5.726, 3.095], [8.937, 1.362, 0.856], [5.425, 3.973, 2.202], [8.131, 1.389, 6.076]]}}, "run_times": ["melt and quench on the learned potential PET-MAD-S 1.6 (with VASP's single points, to correct its pressure), 6 runs (100 atoms): 5,329 to 7,285 s each on 4 vCPUs (AMD EPYC).", "r²SCAN+rVV10 relaxation in VASP, 6 runs (100 atoms): 277 to 762 s each on 16 vCPUs (AMD EPYC, Intel Xeon).", "r²SCAN response to a field in VASP, 4 runs (100 atoms): 789 to 1,455 s each on 16 vCPUs (AMD EPYC, Intel Xeon).", "r²SCAN+rVV10 force constants in VASP, 4 runs (100 atoms): 581 to 1,148 s each on 16 vCPUs (AMD EPYC, Intel Xeon).", "r²SCAN+rVV10 elastic constants in VASP, 6 runs (100 atoms): 857 to 1,275 s each on 16 vCPUs (AMD EPYC, Intel Xeon).", "HSE06 levels in VASP, 4 runs (100 atoms): 142 to 311 s each on 16 vCPUs (AMD EPYC, Intel Xeon).", "r²SCAN optical spectrum in VASP, 4 runs (100 atoms): 540 to 925 s each on 16 vCPUs (Intel Xeon)."]}